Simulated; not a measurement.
{"case": "Te in place of Ge or Si at the interface of Si₀.₅Ge₀.₅ on Ge(001)", "method": "The results below are calculated by density functional theory, and not measured. Each follows the name of its functional. The learned potential PET-MAD relaxed 181 starting structures. From its lowest, undistorted sites and displacements of the best, r²SCAN in our DFT code (PAW, 500 eV, Gaussian smearing of 0.1 eV) relaxed 27 to 0.02 eV/Å on a shifted 3×3 k-mesh, and gave the listed sites' values on 7×7. The cell keeps the clean superlattice's size. HSE06, also in our DFT code, ran on the whole cell at r²SCAN's structures. Its value is its difference from r²SCAN on 3×3, added to r²SCAN's. Taking that on 2×2 instead moves the energies and shifts that are given by up to 0.01 eV. Band edges are the bulk crystal's in the same functional, placed in the cell by the potential at its atoms. For the lower density, only each region's lowest site, and any undistorted rival of a distorted one, were relaxed again by r²SCAN in a wider cell, with spin where they had it and values on 4×4. The meshes leave a change of under about 0.03 eV between the densities unresolved. A site has spin only where a moment is given. Nothing has spin–orbit coupling.", "check_against_measurements": "Eight partition energies, of B, P and As between Si or Ge and SiGe and of Be and Zn at junctions on GaAs and InP, were compared with values worked out from measured concentrations, after scaling to the measured alloy where that differed. r²SCAN had the preferred side right in all eight and missed them by 0.05 eV (root mean square), and HSE06 by 0.07 eV, against 0.12 eV for guessing no preference. Arsenic was tested only against Ge, and the values on Si are means over two ordered alloys, of which that with 25% Ge gave P no preference. No measurement tested the segregation energies to the interface itself, the shifts, the offsets, any interstitial, any other dopant or host, or any other sort of junction.", "numerical_checks": "In 13 cases at such junctions, r²SCAN single points in VASP came within 0.02 eV of our DFT code's for one segregation energy each and any shift, and a finer k-mesh moved those by up to 0.02 eV. A longer search found no lower site for that energy. In eight more, with Li, Na, Cu, Br, Tl, Pb, Sc and Cd, r²SCAN in VASP came within 0.03 eV.", "limits": "This is one ordered interface at 0 K, with one dopant atom in each cell. It has no steps, dislocations, vacancies, clusters or second phases, which can dominate a real sample, and nothing tests whether so much of the dopant would dissolve.", "interface": "Calculated figures here are r²SCAN's, unless another method is named. The cell is a coherent (001) superlattice of 28 Å of Ge and 27 Å of Si₀.₅Ge₀.₅, in the diamond structure, at r²SCAN's lattice constant of Ge (a = 5.676 Å). The Si₀.₅Ge₀.₅ is stretched by 2.3% in the plane. The Si₀.₅Ge₀.₅ is an ordered stand-in for the random alloy, in which every atom has two Ge and two Si neighbours. In r²SCAN the clean cell has a gap of only 0.28 eV on a k-mesh through Γ, so a small shift of the bands can move charge between the layers. The atoms and the period were relaxed in r²SCAN from the ideal lattice's sites. No intermixed or stepped interface was tried, and there are no dislocations.", "definitions": "The segregation energy is that of the cell with Te on the lowest site found at the interface, less that with it on the lowest found in one side's interior, both in place of Ge or Si. It is negative where the dopant prefers the interface, which reaches from about 3.7 Å under the boundary to 2.7 Å over it. The boundary is the height at which Ge, below, meets Si₀.₅Ge₀.₅. The energies in sites count from that lowest site at the interface. Every cell is neutral and has one dopant, so in an interior too the dopants form a sheet. Its carriers can pass to the other side, 1 to 2 nm away, so that reference isn't a bulk crystal's at a set Fermi level. The shift is the rise that the dopant gives to the bands of Si₀.₅Ge₀.₅ against those of Ge, from the electrostatic potential at each side's deep atoms, followed along its slope to the boundary. Only one of the cell's two interfaces is doped. An offset is the edge of Si₀.₅Ge₀.₅ less that of Ge. Te was also tried as an interstitial, with DFT only where the potential put that near the lowest. Sites that replace different atoms are compared at the chemical potentials that the crystals Ge and SiGe set.", "warnings": ["The alloy is one ordered arrangement. In r²SCAN two such alloys on Si departed from a steady trend with Ge by about 0.1 eV in the conduction offset and 0.06 eV in donors' energies, so smaller values needn't have a random alloy's sign.", "Some of these results are doubtful; see the notes after them."], "dopant_density_in_1e14_per_cm2": 1.55, "segregation_energy_eV": {"from the interior of Ge": {"r2SCAN": -0.19, "HSE06": -0.19}, "from the interior of Si₀.₅Ge₀.₅": {"r2SCAN": 0.07, "HSE06": 0.07}}, "band_offset_shift_eV": {"r2SCAN": null, "HSE06": null}, "lowest_site_at_the_interface": {"relaxed_in": "r2SCAN", "place": "the first atomic layer of Si₀.₅Ge₀.₅", "sort": "in place of Ge", "height_over_the_boundary_A": 0.8, "neighbours": "1 Si at 2.70 Å and 3 Ge at 2.75 to 2.81 Å", "replaces_atom": 81}, "partition_energy_eV": {"inside Si₀.₅Ge₀.₅ less inside Ge": {"r2SCAN": -0.26, "HSE06": -0.26}}, "band_offsets_eV": {"r2SCAN": {"clean": {"valence": -0.09, "conduction": -0.13}}, "HSE06": {"clean": {"valence": -0.11, "conduction": -0.23}}}, "at_a_lower_density_in_r2SCAN": {"dopant_density_in_1e14_per_cm2": 0.78, "segregation_energy_eV": {"from the interior of Ge": -0.16, "from the interior of Si₀.₅Ge₀.₅": 0.11}, "band_offset_shift_eV": null, "neighbours_at_the_interface": "1 Si at 2.68 Å and 3 Ge at 2.74 to 2.78 Å"}, "sites": [{"relaxed_in": "r2SCAN", "place": "the interior of Ge", "sort": "in place of Ge", "height_over_the_boundary_A": -14.9, "neighbours": "4 Ge at 2.75 to 2.78 Å", "replaces_atom": 37, "counts_as_the_interface": false, "energy_eV": {"r2SCAN": 0.19, "HSE06": 0.19}}, {"relaxed_in": "r2SCAN", "place": "the third atomic layer of Ge", "sort": "in place of Ge", "height_over_the_boundary_A": -3.5, "neighbours": "4 Ge at 2.76 to 2.77 Å", "replaces_atom": 71, "counts_as_the_interface": true, "energy_eV": {"r2SCAN": 0.16}, "band_offset_shift_eV": {"r2SCAN": null}}, {"relaxed_in": "r2SCAN", "place": "the second atomic layer of Ge", "sort": "in place of Ge", "height_over_the_boundary_A": -2.1, "neighbours": "4 Ge at 2.76 to 2.78 Å", "replaces_atom": 75, "counts_as_the_interface": true, "energy_eV": {"r2SCAN": 0.12}, "band_offset_shift_eV": {"r2SCAN": null}}, {"relaxed_in": "r2SCAN", "place": "the first atomic layer of Si₀.₅Ge₀.₅", "sort": "in place of Ge", "height_over_the_boundary_A": 0.8, "neighbours": "1 Si at 2.70 Å and 3 Ge at 2.75 to 2.81 Å", "replaces_atom": 81, "counts_as_the_interface": true, "energy_eV": {"r2SCAN": 0.0, "HSE06": 0.0}, "band_offset_shift_eV": {"r2SCAN": null, "HSE06": null}}, {"relaxed_in": "r2SCAN", "place": "the second atomic layer of Si₀.₅Ge₀.₅", "sort": "in place of Ge", "height_over_the_boundary_A": 1.9, "neighbours": "2 Si at 2.63 to 2.78 Å and 2 Ge at 2.75 to 2.89 Å", "replaces_atom": 85, "counts_as_the_interface": true, "energy_eV": {"r2SCAN": 0.02, "HSE06": 0.01}, "band_offset_shift_eV": {"r2SCAN": null, "HSE06": null}}, {"relaxed_in": "r2SCAN", "place": "the second atomic layer of Si₀.₅Ge₀.₅", "sort": "in place of Si", "height_over_the_boundary_A": 2.1, "neighbours": "2 Si at 2.68 to 2.69 Å and 2 Ge at 2.79 Å", "replaces_atom": 87, "counts_as_the_interface": true, "energy_eV": {"r2SCAN": 0.14}, "band_offset_shift_eV": {"r2SCAN": null}}, {"relaxed_in": "r2SCAN", "place": "the interior of Si₀.₅Ge₀.₅", "sort": "in place of Ge", "height_over_the_boundary_A": 13.1, "neighbours": "2 Si at 2.64 to 2.74 Å and 2 Ge at 2.75 to 2.81 Å", "replaces_atom": 117, "counts_as_the_interface": false, "energy_eV": {"r2SCAN": -0.07, "HSE06": -0.07}}], "change_in_an_electrons_potential_energy": {"about": "In r²SCAN, with the dopant on that lowest site: the median over the other atoms in slices of 4 Å, against the deep atoms of Ge.", "height_over_the_boundary_A": [-26, -22, -18, -13, -10, -6, -2, 2, 6, 10, 14, 18, 23, 26], "eV": [0.13, 0.08, 0.04, 0.0, -0.05, -0.1, -0.23, -0.14, 0.08, 0.18, 0.22, 0.22, 0.2, 0.16]}, "why_null": ["For r²SCAN's shift, HSE06's shift, the lower density's shift and a shift in sites: the doped cell has a partly filled band or bent bands, so that the shift depends on where it's read."], "structures": {"about": "Cartesian positions in Å, both relaxed in r²SCAN. The doped one has the lowest site at the interface, and began from PET-MAD's relaxed structure. Atoms count from 1.", "cell": [[8.0271, 0.0, 0.0], [0.0, 8.0271, 0.0], [0.0, 0.0, 55.6562]], "boundary_z": 28.35, "clean": ["Ge 0.008 -0.032 0.708", "Ge 4.022 3.981 0.708", "Ge 4.005 0.029 0.694", "Ge -0.008 4.042 0.694", "Ge 2.010 0.008 2.128", "Ge 6.024 4.022 2.128", "Ge 6.017 -0.009 2.113", "Ge 2.004 4.005 2.113", "Ge 1.998 2.010 3.546", "Ge 6.011 6.024 3.546", "Ge 2.015 6.017 3.530", "Ge 6.029 2.003 3.531", "Ge 4.017 2.008 4.949", "Ge 0.003 6.022 4.949", "Ge 4.010 6.019 4.964", "Ge -0.004 2.006 4.964", "Ge 0.001 -0.003 6.376", "Ge 4.015 4.010 6.376", "Ge 4.012 0.004 6.374", "Ge -0.001 4.017 6.374", "Ge 2.007 0.002 7.794", "Ge 6.021 4.015 7.794", "Ge 6.020 -0.001 7.792", "Ge 2.006 4.013 7.792", "Ge 2.006 2.008 9.213", "Ge 6.019 6.021 9.213", "Ge 2.008 6.020 9.210", "Ge 6.022 2.007 9.210", "Ge 4.015 2.008 10.629", "Ge 0.001 6.021 10.629", "Ge 4.013 6.021 10.631", "Ge 0.000 2.008 10.631", "Ge 0.000 0.001 12.048", "Ge 4.014 4.014 12.048", "Ge 4.014 0.002 12.049", "Ge 0.001 4.015 12.049", "Ge 2.007 0.002 13.467", "Ge 6.021 4.015 13.467", "Ge 6.021 0.001 13.467", "Ge 2.008 4.015 13.467", "Ge 2.007 2.008 14.886", "Ge 6.021 6.022 14.885", "Ge 2.008 6.022 14.885", "Ge 6.021 2.008 14.885", "Ge 4.014 2.008 16.304", "Ge 0.001 6.021 16.304", "Ge 4.014 6.022 16.304", "Ge 0.001 2.009 16.304", "Ge 0.000 0.002 17.721", "Ge 4.014 4.016 17.721", "Ge 4.015 0.002 17.723", "Ge 0.001 4.015 17.724", "Ge 2.006 0.002 19.140", "Ge 6.019 4.015 19.140", "Ge 6.023 0.002 19.142", "Ge 2.009 4.016 19.142", "Ge 2.008 2.008 20.558", "Ge 6.022 6.021 20.558", "Ge 2.007 6.023 20.560", "Ge 6.021 2.010 20.560", "Ge 4.013 2.005 21.979", "Ge 0.000 6.018 21.978", "Ge 4.016 6.025 21.976", "Ge 0.002 2.012 21.976", "Ge -0.003 0.003 23.388", "Ge 4.011 4.016 23.388", "Ge 4.018 0.000 23.404", "Ge 0.004 4.013 23.403", "Ge 1.999 -0.002 24.807", "Ge 6.013 4.011 24.807", "Ge 6.030 0.005 24.822", "Ge 2.016 4.018 24.821", "Ge 2.011 2.000 26.224", "Ge 6.025 6.013 26.224", "Ge 2.005 6.030 26.239", "Ge 6.018 2.016 26.239", "Ge 4.007 1.978 27.658", "Ge -0.007 5.991 27.659", "Ge 4.023 6.053 27.644", "Ge 0.010 2.039 27.644", "Ge -0.031 0.010 29.034", "Ge 3.982 4.023 29.034", "Si 4.040 -0.006 29.048", "Si 0.026 4.007 29.048", "Ge 2.024 -0.031 30.397", "Ge 6.037 3.982 30.397", "Si 6.000 0.026 30.411", "Si 1.986 4.040 30.411", "Ge 2.036 2.024 31.762", "Ge 6.049 6.037 31.763", "Si 1.978 6.001 31.776", "Si 5.992 1.987 31.776", "Si 4.031 1.984 33.140", "Si 0.017 5.998 33.140", "Ge 3.994 6.042 33.127", "Ge -0.020 2.029 33.127", "Ge -0.025 -0.020 34.498", "Ge 3.989 3.993 34.498", "Si 4.034 0.017 34.499", "Si 0.020 4.031 34.499", "Ge 2.027 -0.025 35.862", "Ge 6.040 3.989 35.862", "Si 5.998 0.020 35.864", "Si 1.985 4.033 35.864", "Ge 2.028 2.027 37.227", "Ge 6.042 6.040 37.227", "Si 1.984 5.998 37.229", "Si 5.997 1.986 37.229", "Si 4.032 1.985 38.594", "Si 0.019 5.999 38.593", "Ge 3.991 6.041 38.592", "Ge -0.023 2.028 38.591", "Ge -0.024 -0.022 39.957", "Ge 3.990 3.991 39.958", "Si 4.032 0.019 39.957", "Si 0.019 4.033 39.957", "Ge 2.026 -0.023 41.322", "Ge 6.041 3.991 41.322", "Si 5.998 0.020 41.322", "Si 1.984 4.034 41.322", "Ge 2.027 2.028 42.687", "Ge 6.040 6.042 42.687", "Si 1.984 5.999 42.687", "Si 5.998 1.985 42.686", "Si 4.032 1.986 44.051", "Si 0.019 5.999 44.052", "Ge 3.990 6.041 44.051", "Ge -0.024 2.028 44.051", "Ge -0.023 -0.023 45.417", "Ge 3.990 3.991 45.417", "Si 4.032 0.020 45.415", "Si 0.018 4.034 45.415", "Ge 2.028 -0.022 46.781", "Ge 6.041 3.992 46.782", "Si 5.997 0.020 46.780", "Si 1.983 4.034 46.780", "Ge 2.026 2.029 48.146", "Ge 6.039 6.043 48.146", "Si 1.984 5.998 48.144", "Si 5.998 1.985 48.144", "Si 4.033 1.988 49.509", "Si 0.019 6.002 49.509", "Ge 3.988 6.038 49.511", "Ge -0.025 2.025 49.510", "Ge -0.021 -0.023 50.881", "Ge 3.993 3.990 50.882", "Si 4.030 0.021 50.868", "Si 0.016 4.034 50.868", "Ge 2.034 -0.018 52.246", "Ge 6.048 3.996 52.246", "Si 5.991 0.019 52.233", "Si 1.977 4.032 52.233", "Ge 2.022 2.038 53.612", "Ge 6.037 6.051 53.611", "Si 1.986 5.993 53.598", "Si 5.999 1.980 53.598", "Si 4.039 2.013 54.960", "Si 0.026 6.026 54.961", "Ge 3.981 6.011 54.974", "Ge -0.033 1.997 54.974"], "doped": ["Ge 0.000 -0.078 0.739", "Ge 4.013 3.936 0.739", "Ge 3.996 -0.017 0.724", "Ge -0.017 3.997 0.724", "Ge 2.001 -0.038 2.157", "Ge 6.015 3.976 2.156", "Ge 6.008 -0.055 2.141", "Ge 1.995 3.959 2.141", "Ge 1.989 1.964 3.572", "Ge 6.003 5.978 3.572", "Ge 2.007 5.971 3.556", "Ge 6.020 1.957 3.556", "Ge 4.008 1.962 4.972", "Ge -0.005 5.975 4.972", "Ge 4.001 5.973 4.988", "Ge -0.012 1.960 4.988", "Ge -0.007 -0.050 6.397", "Ge 4.007 3.964 6.398", "Ge 4.004 -0.042 6.395", "Ge -0.010 3.971 6.395", "Ge 1.999 -0.045 7.813", "Ge 6.013 3.969 7.814", "Ge 6.012 -0.047 7.811", "Ge 1.998 3.966 7.812", "Ge 1.997 1.961 9.230", "Ge 6.011 5.976 9.230", "Ge 2.000 5.974 9.228", "Ge 6.014 1.960 9.228", "Ge 4.006 1.960 10.643", "Ge -0.007 5.975 10.645", "Ge 4.005 5.975 10.646", "Ge -0.009 1.960 10.647", "Ge -0.008 -0.047 12.063", "Ge 4.006 3.967 12.059", "Ge 4.006 -0.045 12.062", "Ge -0.008 3.968 12.062", "Ge 1.999 -0.047 13.480", "Ge 6.011 3.967 13.476", "Ge 6.012 -0.047 13.480", "Ge 2.000 3.967 13.476", "Ge 2.000 1.962 14.894", "Ge 6.012 5.972 14.895", "Ge 2.000 5.972 14.894", "Ge 6.012 1.962 14.895", "Ge 4.006 1.961 16.313", "Ge -0.007 5.970 16.308", "Ge 4.006 5.973 16.313", "Ge -0.007 1.964 16.308", "Ge -0.007 -0.047 17.716", "Ge 4.006 3.967 17.732", "Ge 4.007 -0.047 17.729", "Ge -0.007 3.967 17.732", "Ge 1.993 -0.047 19.136", "Ge 6.012 3.967 19.150", "Ge 6.020 -0.045 19.138", "Ge 2.000 3.968 19.152", "Ge 1.998 1.953 20.559", "Ge 6.017 5.980 20.559", "Ge 1.996 5.982 20.562", "Ge 6.018 1.955 20.562", "Ge 4.007 1.944 21.970", "Ge -0.008 5.973 21.985", "Ge 4.008 5.990 21.968", "Ge -0.004 1.962 21.983", "Ge -0.008 -0.044 23.399", "Ge 4.005 3.968 23.349", "Ge 4.011 -0.047 23.417", "Ge -0.001 3.966 23.406", "Ge 1.989 -0.048 24.824", "Ge 5.992 3.963 24.782", "Ge 6.028 -0.042 24.837", "Ge 2.025 3.971 24.799", "Ge 2.026 1.972 26.220", "Ge 5.995 5.948 26.215", "Ge 2.030 5.964 26.231", "Ge 5.982 1.987 26.231", "Ge 3.997 1.953 27.683", "Ge -0.006 5.744 27.568", "Ge 4.021 5.987 27.670", "Ge -0.002 2.182 27.565", "Te -0.054 -0.048 29.168", "Ge 3.976 3.978 29.084", "Si 4.049 -0.048 29.029", "Si 0.020 3.960 29.148", "Ge 2.339 -0.078 30.638", "Ge 6.013 3.938 30.469", "Si 5.700 -0.015 30.634", "Si 1.997 4.000 30.474", "Ge 2.056 2.016 31.871", "Ge 6.004 5.971 31.869", "Si 2.000 5.926 31.881", "Si 5.936 1.968 31.881", "Si 4.019 1.961 33.271", "Si 0.009 5.956 33.199", "Ge 3.980 5.963 33.265", "Ge -0.040 1.983 33.184", "Ge -0.036 -0.064 34.562", "Ge 3.980 3.938 34.650", "Si 4.023 -0.030 34.583", "Si 0.012 3.987 34.565", "Ge 2.012 -0.070 35.936", "Ge 6.053 3.942 35.959", "Si 5.991 -0.025 35.936", "Si 1.956 3.989 35.958", "Ge 2.008 1.978 37.306", "Ge 6.042 6.000 37.305", "Si 1.962 5.956 37.306", "Si 5.997 1.934 37.308", "Si 4.023 1.938 38.658", "Si 0.009 5.959 38.677", "Ge 3.980 5.997 38.656", "Ge -0.033 1.975 38.676", "Ge -0.034 -0.069 40.040", "Ge 3.980 3.945 40.019", "Si 4.023 -0.026 40.022", "Si 0.009 3.987 40.028", "Ge 2.022 -0.069 41.391", "Ge 6.029 3.946 41.386", "Si 5.984 -0.026 41.391", "Si 1.976 3.988 41.385", "Ge 2.020 1.984 42.749", "Ge 6.029 5.995 42.749", "Si 1.977 5.952 42.749", "Si 5.986 1.941 42.749", "Si 4.023 1.941 44.112", "Si 0.009 5.953 44.108", "Ge 3.980 5.994 44.112", "Ge -0.033 1.983 44.108", "Ge -0.033 -0.068 45.470", "Ge 3.981 3.945 45.474", "Si 4.023 -0.025 45.471", "Si 0.009 3.988 45.469", "Ge 2.018 -0.067 46.832", "Ge 6.033 3.946 46.834", "Si 5.988 -0.025 46.831", "Si 1.973 3.988 46.832", "Ge 2.016 1.984 48.194", "Ge 6.031 5.998 48.194", "Si 1.974 5.954 48.193", "Si 5.989 1.940 48.193", "Si 4.023 1.943 49.554", "Si 0.010 5.957 49.555", "Ge 3.979 5.994 49.555", "Ge -0.034 1.980 49.556", "Ge -0.030 -0.068 50.924", "Ge 3.984 3.945 50.923", "Si 4.021 -0.024 50.910", "Si 0.007 3.990 50.910", "Ge 2.025 -0.063 52.285", "Ge 6.039 3.950 52.285", "Si 5.981 -0.026 52.272", "Si 1.968 3.987 52.272", "Ge 2.014 1.992 53.648", "Ge 6.027 6.006 53.647", "Si 1.977 5.948 53.634", "Si 5.990 1.934 53.634", "Si 4.030 1.967 54.994", "Si 0.017 5.981 54.993", "Ge 3.972 5.965 55.007", "Ge -0.041 1.951 55.007"]}, "notes_on_the_results": {"warnings": ["A form of the main sites' sort that r²SCAN puts up to 0.4 eV lower was set aside, in which an atom beside Te bonds to one beside its copy in the next cell. Where such forms were tried in a wider cell of bulk-like Si, they didn't survive."]}, "run_times": ["r²SCAN relaxation in our DFT code, 28 runs (160 atoms): 175 to 1,102 s each on 16 vCPUs (AMD EPYC, Intel Xeon).", "search of the dopant's sites with the learned potential PET-MAD (160 atoms): 454 s on 16 vCPUs (AMD EPYC).", "r²SCAN single point in our DFT code, 12 runs (2 to 160 atoms): 6 to 174 s each on 16 vCPUs (AMD EPYC).", "r²SCAN single point in our DFT code, 15 runs (160 atoms): 222 to 375 s each on 32 vCPUs (AMD EPYC).", "HSE06 single point in our DFT code, 5 runs (160 atoms): 285 to 437 s each on 60 vCPUs (Intel Xeon).", "HSE06 single point in our DFT code, 5 runs (160 atoms): 147 to 192 s each on 32 vCPUs (AMD EPYC).", "HSE06 single point in our DFT code, 3 runs (160 atoms): 7,529 to 8,996 s each on 60 vCPUs (Intel Xeon).", "r²SCAN relaxation in our DFT code, 4 runs (320 atoms): 155 to 503 s each on 32 vCPUs (AMD EPYC).", "r²SCAN single point in our DFT code, 4 runs (320 atoms): 278 to 485 s each on 60 vCPUs (Intel Xeon).", "r²SCAN band edges of a bulk crystal in our DFT code, 4 runs (2 to 8 atoms): 4 to 16 s each on 16 vCPUs (AMD EPYC).", "HSE06 band edges of a bulk crystal in our DFT code, 2 runs (2 to 8 atoms): 6 to 23 s each on 16 vCPUs (AMD EPYC)."]}